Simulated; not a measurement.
{"formula": "C15H10CdO6", "space_group": "P2/c", "property": "refractive index and optical absorption", "method": {"name": "r²SCAN+rVV10 by independent particles, moved to HSE06's gap, without excitons, local fields, phonons or spin–orbit coupling", "program": "dft", "known_error": "In our tests on 54 crystals with direct gaps over 1.2 eV, it missed the refractive index measured below the gap by 3% on average, while Abbe numbers were about a quarter too high, and absorption near the edge was often only half the measured."}, "notes": ["Local fields would lower the index and the absorption most for light polarised perpendicular to its layers. In our tests on four layered semiconductors, that index less the one within the layers was 0.2 to 0.6 too high, so a large birefringence may be half the real one, and a small one many times too small or of the wrong sign.", "The onsets share the error of HSE06's gap. In our tests on 150 semiconductors to which it gave 1 to 4 eV, HSE06 missed the measured gap by 0.3 eV on average, and was up to about 1 eV too narrow in ionic ones.", "Coordinates of k are in the reciprocal axes of the conventional cell.", "The remaining notes are on the crystal's structure and ground state.", "The gap in r²SCAN+rVV10 is typically 20 to 30% too narrow, by our tests."], "values": {"refractive_index_at_long_wavelengths": 1.86, "electronic_permittivity": 3.46, "refractive_index_at_589_nm": 1.93, "refractive_index_at_589_nm_by_polarisation": {"along c": 1.61, "along b": 2.01, "perpendicular to the bc plane": 2.13}, "birefringence_at_long_wavelengths": 0.44, "birefringence_at_589_nm": 0.523, "abbe_number": 15, "onset_of_direct_absorption_at_1_per_μm_eV": 3.57, "onset_above_band_gap_eV": 0.26, "onset_of_direct_absorption_at_10_per_μm_eV": 3.95, "direct_absorption_at_589_nm_per_μm": 0, "efficiency_of_an_ideal_solar_cell_0.5_μm_thick_by_direct_absorption_percent": 1.2}, "structure": {"cell": {"a": 14.846, "b": 6.316, "c": 6.712, "beta": 102.76}, "sites": [["Cd", "2e", 0, 0.1551, 0.25], ["H", "4g", 0.0382, 0.3981, 0.8491], ["H", "4g", 0.1816, 0.4571, 0.1354], ["H", "4g", 0.3149, 0.1041, 0.4844], ["H", "4g", 0.3344, 0.3708, 0.7495], ["H", "4g", 0.4662, 0.0673, 0.0954], ["C", "2f", 0.5, 0.475, 0.25], ["C", "4g", 0.1487, 0.0574, 0.9842], ["C", "4g", 0.239, 0.1649, 0.0539], ["C", "4g", 0.2442, 0.3725, 0.1276], ["C", "4g", 0.3196, 0.0559, 0.0435], ["C", "4g", 0.3294, 0.4683, 0.1925], ["C", "4g", 0.4047, 0.1526, 0.1081], ["C", "4g", 0.4108, 0.3589, 0.1856], ["O", "2e", 0, 0.5066, 0.25], ["O", "2f", 0.5, 0.6692, 0.25], ["O", "4g", 0.0735, 0.1624, 0.9694], ["O", "4g", 0.147, 0.1349, 0.435]], "relaxed_in": "r²SCAN+rVV10", "starting_structure": "a measured one from the Crystallography Open Database"}, "ground_state": {"method": "r²SCAN+rVV10", "program": "dft", "energy_above_hull_meV_per_atom": 177, "magnetic_order": "none"}, "notes_on_the_results": {"notes": ["Every transition is moved up by 0.75 eV, which makes the least direct gap 3.31 eV, as in HSE06. That is also its band gap.", "The transition across r²SCAN+rVV10's least direct gap, at the zone-boundary point k = (0.5, 0, 0), is weak: its Kane energy 2|p|²/m is 0.03 eV, as a mean over polarisations. The first transition at that point whose mean Kane energy is 1 eV or more lies 1.12 eV higher.", "Some polarisation reaches 1 per μm at 3.56 eV, and at 3.90 eV all of them do, a spread of 0.34 eV. The first polarisation lies along b and the last at 4° from c, 90° apart.", "Up to 10 eV, the mean ε₂, smoothed by 0.1 eV, has peaks of 5.4 at 4.3 eV, 4.2 at 6.2 eV, 1.4 at 7.6 eV and 1.5 at 8.7 eV.", "The remaining notes are on the crystal's structure and ground state.", "Its volume ends 7% smaller and its cell's c ends 6% shorter than in the measured structure from which it began. The calculation leaves out thermal and zero-point expansion."]}, "run_times": {"this_property": ["HSE06 single point with band energies (64 atoms, 18 k-points, bands at 7 k-points): 32 s on 32 vCPUs (AMD EPYC).", "r²SCAN+rVV10 single point with independent-particle optics (64 atoms, 32 k-points, 16-point k-mesh for the optics, 277 bands, k·p interpolation between the k-points): 49 s on 16 vCPUs (AMD EPYC).", "r²SCAN+rVV10 single point with independent-particle optics (64 atoms, 32 k-points, 1 k-point for the optics, 89 empty bands): 32 s on 16 vCPUs (AMD EPYC).", "Together these used 39 vCPU-minutes."]}}